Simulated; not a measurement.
{"molecule": "NbMe5", "what": "The cross section and rate for the ionisation of pentamethylniobium by electrons, with its polarisability, in the gas", "formula": "C5H15Nb", "ligands": {"Me": "methyl"}, "about": "Each species is calculated as one molecule in vacuum, in its lowest form found. Molecules are chosen to fill series, and some have never been made.", "series": ["The ions of MMe5, in the gas", "The ions of NbX5, in the gas", "The ions of NbMeₙ, in the gas"], "method": {"structure": "The lowest form found of the neutral, a singlet, from starts that the learned potential OrbMol-v2 proposed. It was relaxed in ωB97X-D3(BJ), in PySCF.", "cross_section": "The binary-encounter-Bethe (BEB) model of Kim and Rudd (Phys. Rev. A 50, 3954), a formula with no fitted constant, on the binding and kinetic energies of Hartree–Fock orbitals from PySCF 2.15.1. Those are in def2-TZVP. The level with the largest share (100%) of the orbital that ωB97X-D3(BJ)'s ion lacks is moved to ωB97M-V's vertical ionisation energy, as is any that lies above that, and the others keep Hartree–Fock's energies, which are often too deep. The rates depend strongly on those levels, so they're rougher than the peak. It's the total over all the ions that a collision gives, but leaves out excitation followed by autoionisation. Orbitals of like energies are listed together. Atoms beyond Ne have that basis uncontracted, and SBKJC core potentials, after Huo and Kim (Chem. Phys. Lett. 319, 576). Ionisation from those cores is left out.", "on_G₀W₀'s_levels": "The same sum, on ωB97X-D3(BJ)'s orbitals in that basis, with their binding energies from PySCF's G₀W₀ (density-fitted, by analytic continuation), and with no level moved. Each estimates a band of the photoelectron spectrum, without spin–orbit coupling, though beyond about 20 eV a real band often breaks up into satellites. Levels that DFT puts deeper than 40 eV only keep DFT's energies, and are marked so. A level's make-up is Löwdin's, in the free atoms' orbitals.", "dipole_and_polarisability": "ωB97M-V without its VV10 term, in PySCF, with all electrons in x2c-TZVPPall and diffuse functions. The polarisability is the electronic part alone, from the dipole in small static fields."}, "checks_against_measurements": ["On 1 measured peak cross section of a transition metal's compound, BEB on Hartree–Fock's levels is off by 0.30 Å² (2.0%), but that is too few to judge. BEB on G₀W₀'s levels is off by 9.7%.", "The rates, and the cross sections away from the peak, aren't checked.", "On 23 measured first photoelectron bands of transition metals' compounds (mostly closed shells), G₀W₀ is off by a mean of 0.25 eV (2.6%) and at most 0.7 eV, which passes the limit of 5% that was set beforehand. Their deeper levels aren't checked.", "On 16 measured polarisabilities (of hydrides, halides, three metallocenes and OsO4), ωB97M-V is off by a mean of 0.31 Å³ (3.6%), which passes the limit of 6% that was set beforehand, as do its trends. It had no case like this one, so this counts as unchecked."], "vertical_ionisation_energy_eV": {"ωB97M-V": 9.01, "PBE0-D3(BJ)": 8.73, "r²SCAN-D4": 8.56, "B2GP-PLYP-D3(BJ)": 8.93, "CCSD(T)": 9.03}, "Hartree–Fock_orbitals_[binding_eV,kinetic_eV,electrons]": [[10.1, 34.9, 4, "moved to the ionisation energy"], [11.3, 34.5, 4], [11.8, 27.9, 2], [13.3, 28.5, 2], [14.2, 27.1, 2], [14.5, 25.5, 8], [15.2, 24.1, 6], [15.8, 22.2, 2], [24.4, 33.8, 6], [25.2, 32.2, 4], [46.8, 45.5, 6], [76.4, 31.1, 2], [304.6, 435.9, 10]], "BEB_cross_section_Å²": {"10 eV": 0.317, "12 eV": 1.12, "15 eV": 3.1, "20 eV": 8.05, "30 eV": 14.6, "50 eV": 19.7, "70 eV": 20.6, "100 eV": 19.9, "200 eV": 15.6, "500 eV": 9.02, "1000 eV": 5.44}, "its_peak": {"eV": 71, "Å²": 20.6}, "BEB_rate_coefficient_for_Maxwellian_electrons_m³_per_s": {"kT = 2 eV": {"value": 6.2e-16, "with_the_methods'_highest_and_lowest_ionisation_energies": [6.1e-16, 7.7e-16]}, "kT = 3 eV": {"value": 4.7e-15, "with_the_methods'_highest_and_lowest_ionisation_energies": [4.6e-15, 5.3e-15]}, "kT = 5 eV": {"value": 2.9e-14, "with_the_methods'_highest_and_lowest_ionisation_energies": [2.9e-14, 3.1e-14]}, "kT = 10 eV": {"value": 1.5e-13, "with_the_methods'_highest_and_lowest_ionisation_energies": [1.5e-13, 1.5e-13]}}, "on_G₀W₀'s_levels": {"G₀W₀_levels_[binding_eV,kinetic_eV,electrons,make-up]": [[9.2, 36.4, 4, "62% C 2p, 24% Nb 4d"], [10.1, 36.0, 4, "57% C 2p, 32% Nb 4d"], [10.7, 27.7, 2, "79% C 2p"], [12.4, 29.3, 2, "56% C 2p, 42% H 1s"], [13.1, 27.8, 2, "57% C 2p, 36% H 1s"], [13.5, 26.1, 8, "58% C 2p, 38% H 1s"], [14.2, 24.5, 6, "56% C 2p, 36% H 1s"], [14.7, 22.6, 2, "57% C 2p, 33% H 1s"], [21.2, 34.6, 6, "51% C 2s, 41% H 1s"], [21.8, 32.9, 4, "51% C 2s, 40% H 1s"], [41.6, 45.3, 6, "97% Nb 4p", "DFT's"], [66.9, 31.2, 2, "94% Nb 4s", "DFT's"], [278.7, 435.5, 10, "99% C 1s", "DFT's"]], "BEB_cross_section_Å²": {"10 eV": 0.252, "12 eV": 1.49, "15 eV": 4.32, "20 eV": 9.9, "30 eV": 17.2, "50 eV": 22.5, "70 eV": 23.3, "100 eV": 22.3, "200 eV": 17.2, "500 eV": 9.93, "1000 eV": 5.97}, "its_peak": {"eV": 68, "Å²": 23.3}, "BEB_rate_coefficient_for_Maxwellian_electrons_m³_per_s": {"kT = 2 eV": 7.8e-16, "kT = 3 eV": 5.9e-15, "kT = 5 eV": 3.6e-14, "kT = 10 eV": 1.8e-13}, "agreement": "Its first level, at 9.16 eV, is 1% above ωB97M-V's vertical ionisation energy without its spin–orbit shift. Its peak is 13% above that on Hartree–Fock's levels, and its rate at kT = 3 eV is 27% above theirs."}, "in_ωB97M-V": {"dipole_moment_D": 1.23, "mean_polarisability_Å³": 17.8}, "atoms_in_ωB97X-D3(BJ)_Å": "Nb 0.000 0.000 0.000; C 0.191 1.333 1.694; H 1.202 1.741 1.844; H -0.118 0.812 2.616; H -0.502 2.178 1.529; C -2.017 -0.623 -0.344; H -2.049 -1.594 -0.871; H -2.561 0.116 -0.961; H -2.564 -0.736 0.610; C 0.530 1.810 -1.061; H 0.321 1.645 -2.133; H -0.106 2.642 -0.713; H 1.584 2.108 -0.957; C 1.404 -0.846 -1.413; H 2.457 -0.590 -1.218; H 1.303 -1.945 -1.382; H 1.143 -0.507 -2.431; C 1.063 -1.322 1.343; H 0.476 -1.399 2.276; H 1.127 -2.328 0.895; H 2.081 -0.990 1.603", "run_times": ["ωB97X-D3(BJ) relaxations of a neutral species, with its vibrations, and its single points in four functionals and with spin–orbit coupling, and its ions at that structure, its Hartree–Fock orbitals and its dipole in small fields, in PySCF (21 atoms): 941 s on 8 vCPUs (AMD EPYC).", "ωB97X-D3(BJ) single points of a neutral and its cation, with the neutral's Hartree–Fock orbitals and G0W0 levels, in PySCF (21 atoms): 79 s on 8 vCPUs (AMD EPYC)."]}